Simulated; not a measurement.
{"material": "amorphous SiO₂/largely crystalline HfO₂ with an oxide layer of 50% Ba and 50% La", "family": "dipole layers between amorphous silica and largely crystalline hafnia", "design": {"dopant": "Ba", "codopant": "La", "share": 50}, "added_cations_1e14_per_cm2": {"Ba": 3.63, "La": 3.63}, "method": "Learned potentials made this structure. NEP89 quenched the two films, and PET-MAD relaxed them, and then, with every mass set to 25 u, melted the middle of the stack at 5000 K, held it at 3200 K for 4.5 ps, cooled it to 1400 K in 9 ps and then to 100 K, and relaxed it. r²SCAN at 500 eV (PAW, Γ point, dipole correction) then relaxed it for up to 12 steps, towards 0.12 eV/Å. Atoms tagged 0 stayed where the potentials put them, and those tagged 2 moved as one body. The undoped stacks' and crystalline oxides' values were calculated beforehand in the DFT code, with the same PAW files. A threshold shift is the vacuum step of a blank, which is the same stack with a layer of HfO₂, less this stack's.", "check_against_measurements": "This method missed its check: for six elements, differences between mean shifts were 0.32 V off, where 0.25 was allowed and predicting no change gives 0.44. That supports a large change's direction, and not its size. The other quantities are unchecked. No measured shift was compared for Ba.", "limits": "There is no silicon channel, gate metal or fixed charge, and the layer was put at the interface by hand. The potentials have no explicit long-range electrostatics. PET-MAD's energies favour large dipoles more than r²SCAN's do, so it probably exaggerates differences between layers. The slab's free faces can set its gap. The melt's height is fixed by an assumed volume for each oxide, which the added thickness mostly repeats.", "note": "This is one small glass. Its step scatters from glass to glass by 0.6 to 1.2 V, depending on the layer, so only the mean of many is a prediction. A state's shares are as the DFT code divides it among the atoms, and another division would give other shares.", "zero_of_the_shifts": "The blank only adds HfO₂ to HfO₂, which should shift nothing, yet its vacuum step lies 0.26 ± 0.05 V from that of the stack with no layer, for an unknown cause. So the zero of these shifts is unsure by about that much, and those from the blank were mostly more negative than the measured ones.", "threshold_shift_of_all_cells_V": {"mean": -1.017, "standard_error": 0.071, "cells": 128, "mean_from_the_stack_with_no_layer": -0.752}, "r2SCAN": {"vacuum_step_hafnia_less_silica_eV": -1.9, "slab_gap_eV": 2.837, "highest_filled_state_shares": {"Si": 0.04, "O": 0.94, "Hf": 0.0, "Ba": 0.02, "La": 0.0}, "lowest_empty_state_shares": {"Si": 0.0, "O": 0.47, "Hf": 0.52, "Ba": 0.0, "La": 0.01}, "threshold_shift_V": 0.36, "largest_force_left_eV_per_angstrom": 0.054, "dopants": {"Ba": {"effective_coordination_number": 5.31, "oxygen_bond_angstrom": 2.676, "share_of_its_oxygens_on_Si": 0.5, "share_of_its_oxygens_on_Hf": 0.55}, "La": {"effective_coordination_number": 5.12, "oxygen_bond_angstrom": 2.419, "share_of_its_oxygens_on_Si": 0.48, "share_of_its_oxygens_on_Hf": 0.62}}, "Si_O_Si_bridges": 42, "oxygens_on_one_Si": 12, "O_O_bonds": 0}, "structure_from_the_learned_potentials": {"cell_angstrom": [10.5, 10.5, 30.0], "elements": "Si O Si O O O O Si Si Si O Si Si O O O O O Si O O O Si Si O O Si O O Si Si O Si O O O O O Si O O Si O O O O O Si Si O O O O Si Si O O O O O O Si Si O O O O Si O Si O O O Hf Hf O Hf Hf O Hf Hf O O O O O O O O O Hf Hf Hf O O O O O O O Hf Hf Hf Hf O O O O Hf O O O Hf O O Hf O O O O O Hf O O O O O Hf O O O O Hf O Hf Hf Hf Hf O O O O O Hf O O O O Ba O Ba La La Ba O Ba O La O O La O", "tags": "111110010000110110011101010101100001001110000101001011000001110010111011222111211211211111222111121211121212111112122212112122121112111112111221111111111111111111", "positions_angstrom": [[5.442, 7.226, 11.205], [9.51, 1.265, 13.289], [1.658, 4.081, 10.707], [6.013, 0.635, 12.278], [7.181, 0.283, 9.911], [4.228, 0.771, 6.073], [3.615, 0.023, 8.428], [9.655, 5.231, 11.886], [8.544, 1.323, 6.189], [1.654, 8.799, 6.693], [7.317, 7.693, 6.17], [6.32, 3.353, 6.225], [7.642, 5.62, 9.759], [7.657, 4.044, 9.408], [10.498, 6.438, 8.614], [6.589, 6.063, 10.951], [8.987, 5.956, 10.588], [3.289, 8.769, 6.524], [4.272, 9.977, 7.043], [6.006, 8.728, 11.022], [1.979, 0.323, 12.778], [10.115, 9.313, 13.942], [1.027, 1.058, 5.904], [6.198, 3.358, 9.186], [3.034, 5.487, 8.09], [1.532, 2.735, 11.59], [7.544, 6.204, 6.813], [9.23, 6.027, 13.203], [8.376, 9.32, 8.053], [5.202, 2.005, 11.9], [0.966, 3.891, 15.384], [3.107, 3.1, 7.199], [0.102, 6.146, 7.034], [7.594, 2.522, 5.64], [7.888, 10.376, 5.773], [8.087, 3.239, 14.355], [9.104, 5.886, 6.506], [1.35, 9.315, 8.235], [2.233, 1.261, 11.526], [9.745, 10.474, 9.932], [0.744, 5.194, 11.509], [2.081, 4.222, 7.734], [1.308, 1.248, 7.51], [0.946, 4.78, 6.727], [2.177, 1.953, 5.126], [9.081, 3.687, 11.971], [8.712, 1.345, 7.833], [6.836, 10.09, 11.33], [7.343, 9.203, 6.773], [6.665, 4.953, 6.232], [5.075, 2.944, 13.222], [1.139, 9.95, 5.646], [8.002, 10.466, 14.971], [3.898, 5.497, 9.463], [8.544, 0.18, 8.957], [5.803, 9.532, 7.165], [6.145, 2.661, 7.704], [0.892, 7.412, 6.385], [7.179, 6.339, 8.392], [5.947, 2.645, 10.61], [1.392, 3.725, 9.15], [9.302, 2.878, 13.365], [2.012, 0.276, 8.621], [4.918, 3.121, 5.388], [3.121, 4.798, 10.73], [10.025, 1.533, 5.544], [1.768, 0.539, 10.16], [8.862, 10.257, 13.607], [5.155, 4.579, 9.112], [3.613, 2.255, 5.899], [4.323, 6.962, 10.032], [8.092, 9.674, 12.288], [2.064, 9.589, 23.025], [9.07, 7.918, 24.155], [0.331, 5.481, 22.547], [0.244, 6.186, 20.617], [9.072, 2.59, 21.955], [2.939, 7.984, 17.302], [9.079, 4.492, 23.052], [6.068, 3.048, 18.0], [5.428, 7.64, 20.311], [7.321, 6.673, 24.283], [2.499, 9.176, 18.921], [7.302, 1.113, 21.765], [5.568, 1.526, 23.729], [1.726, 8.565, 15.876], [7.153, 1.003, 17.826], [4.887, 7.53, 18.383], [3.875, 3.319, 17.385], [5.834, 9.673, 19.915], [3.811, 0.19, 23.562], [7.312, 0.19, 23.574], [5.567, 7.926, 24.149], [3.843, 6.062, 20.494], [3.923, 1.021, 21.71], [4.496, 8.052, 15.893], [1.848, 3.788, 18.804], [3.822, 9.112, 24.865], [8.743, 9.602, 19.654], [9.071, 1.522, 23.745], [0.114, 0.277, 19.784], [2.291, 1.96, 17.872], [3.848, 10.478, 19.896], [3.831, 5.484, 22.545], [3.805, 3.551, 21.467], [2.07, 1.526, 23.727], [7.295, 6.744, 20.557], [2.059, 7.019, 22.348], [5.507, 6.404, 16.599], [2.091, 1.35, 19.942], [8.014, 3.604, 17.804], [5.747, 2.097, 19.842], [2.064, 2.548, 21.901], [5.581, 4.498, 23.042], [9.321, 6.889, 18.448], [0.31, 0.188, 23.572], [5.561, 7.018, 22.343], [3.82, 6.671, 24.286], [2.47, 4.132, 14.843], [0.316, 9.108, 24.874], [1.967, 6.644, 18.654], [7.331, 0.561, 19.735], [7.31, 9.111, 24.874], [3.904, 0.709, 18.054], [2.08, 4.496, 23.044], [0.321, 6.667, 24.292], [7.359, 3.664, 21.461], [7.336, 5.482, 22.545], [0.326, 3.564, 21.451], [9.126, 1.725, 19.969], [0.167, 3.414, 14.048], [5.569, 9.591, 23.013], [4.255, 3.12, 15.174], [0.422, 8.867, 20.563], [3.406, 5.072, 18.571], [9.169, 7.64, 20.249], [5.59, 2.626, 21.92], [2.066, 7.921, 24.154], [5.532, 5.004, 18.212], [5.998, 2.512, 16.06], [0.323, 1.045, 21.76], [9.073, 7.015, 22.347], [9.064, 9.585, 23.028], [2.028, 7.681, 20.387], [5.028, 6.89, 12.71], [3.284, 1.383, 15.488], [7.164, 6.603, 15.554], [0.577, 0.654, 17.898], [9.563, 7.415, 15.688], [3.793, 1.557, 11.314], [0.08, 8.223, 10.312], [1.347, 0.212, 14.89], [10.169, 4.808, 18.55], [5.567, 10.376, 15.927], [0.281, 5.112, 16.184], [2.944, 6.582, 14.069], [5.065, 5.07, 15.1], [8.652, 1.965, 16.34], [3.75, 8.676, 20.966], [3.355, 5.995, 16.804], [6.842, 5.267, 13.628], [0.862, 2.571, 16.358]]}, "structure_after_r2SCAN": {"cell_angstrom": [10.5, 10.5, 30.0], "elements": "Si O Si O O O O Si Si Si O Si Si O O O O O Si O O O Si Si O O Si O O Si Si O Si O O O O O Si O O Si O O O O O Si Si O O O O Si Si O O O O O O Si Si O O O O Si O Si O O O Hf Hf O Hf Hf O Hf Hf O O O O O O O O O Hf Hf Hf O O O O O O O Hf Hf Hf Hf O O O O Hf O O O Hf O O Hf O O O O O Hf O O O O O Hf O O O O Hf O Hf Hf Hf Hf O O O O O Hf O O O O Ba O Ba La La Ba O Ba O La O O La O", "tags": "111110010000110110011101010101100001001110000101001011000001110010111011222111211211211111222111121211121212111112122212112122121112111112111221111111111111111111", "positions_angstrom": [[5.396, 7.207, 11.152], [9.384, 1.071, 12.981], [1.68, 4.052, 10.705], [6.009, 0.547, 12.224], [7.14, 0.266, 9.846], [4.228, 0.771, 6.073], [3.615, 0.023, 8.428], [9.652, 5.131, 11.829], [8.544, 1.323, 6.189], [1.654, 8.799, 6.693], [7.317, 7.693, 6.17], [6.32, 3.353, 6.225], [7.653, 5.62, 9.744], [7.659, 4.046, 9.4], [10.498, 6.438, 8.614], [6.586, 6.079, 10.918], [8.996, 5.938, 10.58], [3.289, 8.769, 6.524], [4.272, 9.977, 7.043], [5.867, 8.719, 10.893], [1.977, 0.257, 12.708], [10.125, 9.109, 13.632], [1.027, 1.058, 5.904], [6.21, 3.348, 9.176], [3.034, 5.487, 8.09], [1.6, 2.72, 11.603], [7.544, 6.204, 6.813], [9.187, 5.817, 13.188], [8.376, 9.32, 8.053], [5.192, 1.901, 11.806], [0.892, 3.603, 15.22], [3.107, 3.1, 7.199], [0.102, 6.146, 7.034], [7.594, 2.522, 5.64], [7.888, 10.376, 5.773], [7.959, 3.028, 14.065], [9.104, 5.886, 6.506], [1.35, 9.315, 8.235], [2.238, 1.223, 11.486], [9.705, 10.484, 9.972], [0.759, 5.156, 11.519], [2.081, 4.222, 7.734], [1.308, 1.248, 7.51], [0.946, 4.78, 6.727], [2.177, 1.953, 5.126], [9.129, 3.57, 11.77], [8.712, 1.345, 7.833], [6.776, 10.01, 11.219], [7.343, 9.203, 6.773], [6.665, 4.953, 6.232], [5.014, 2.832, 13.112], [1.139, 9.95, 5.646], [8.056, 10.225, 14.784], [3.896, 5.469, 9.45], [8.544, 0.18, 8.957], [5.803, 9.532, 7.165], [6.145, 2.661, 7.704], [0.892, 7.412, 6.385], [7.179, 6.339, 8.392], [5.97, 2.602, 10.581], [1.402, 3.715, 9.152], [9.216, 2.678, 13.126], [2.012, 0.276, 8.621], [4.918, 3.121, 5.388], [3.134, 4.785, 10.74], [10.025, 1.533, 5.544], [1.697, 0.556, 10.132], [8.853, 10.05, 13.374], [5.158, 4.559, 9.122], [3.613, 2.255, 5.899], [4.286, 6.943, 9.981], [7.998, 9.434, 12.132], [1.936, 9.159, 22.773], [8.942, 7.487, 23.903], [0.202, 5.051, 22.295], [0.112, 5.799, 20.381], [8.95, 2.154, 21.699], [2.815, 7.658, 17.096], [8.951, 4.061, 22.8], [6.004, 2.733, 17.815], [5.303, 7.269, 20.101], [7.192, 6.242, 24.031], [2.307, 8.819, 18.73], [7.185, 0.684, 21.511], [5.44, 1.095, 23.477], [1.626, 8.227, 15.64], [7.048, 0.69, 17.569], [4.702, 7.187, 18.207], [3.825, 2.976, 17.222], [5.721, 9.286, 19.691], [3.683, -0.24, 23.31], [7.184, -0.241, 23.322], [5.439, 7.496, 23.896], [3.728, 5.658, 20.268], [3.8, 0.609, 21.467], [4.396, 7.801, 15.746], [1.792, 3.44, 18.617], [3.694, 8.682, 24.613], [8.622, 9.21, 19.365], [8.942, 1.091, 23.493], [0.006, -0.132, 19.513], [2.223, 1.62, 17.68], [3.722, 10.07, 19.659], [3.702, 5.054, 22.293], [3.682, 3.129, 21.233], [1.941, 1.095, 23.475], [7.167, 6.362, 20.31], [1.931, 6.588, 22.096], [5.414, 6.147, 16.423], [1.977, 0.974, 19.711], [7.943, 3.301, 17.642], [5.644, 1.717, 19.609], [1.938, 2.128, 21.648], [5.452, 4.068, 22.79], [9.225, 6.548, 18.217], [0.181, -0.243, 23.32], [5.433, 6.588, 22.091], [3.692, 6.24, 24.034], [2.386, 3.853, 14.672], [0.188, 8.677, 24.622], [1.841, 6.276, 18.431], [7.214, 0.17, 19.456], [7.182, 8.68, 24.622], [3.785, 0.292, 17.819], [1.951, 4.065, 22.792], [0.192, 6.236, 24.04], [7.236, 3.243, 21.216], [7.207, 5.052, 22.293], [0.196, 3.147, 21.193], [9.018, 1.311, 19.714], [0.048, 3.119, 13.926], [5.441, 9.16, 22.761], [4.188, 2.885, 15.026], [0.273, 8.48, 20.359], [3.325, 4.747, 18.346], [9.029, 7.266, 20.006], [5.464, 2.2, 21.679], [1.938, 7.491, 23.902], [5.453, 4.701, 17.994], [5.96, 2.264, 15.863], [0.198, 0.618, 21.507], [8.945, 6.584, 22.095], [8.936, 9.155, 22.776], [1.876, 7.296, 20.161], [4.976, 6.861, 12.649], [3.241, 1.128, 15.298], [7.064, 6.423, 15.397], [0.515, 0.277, 17.634], [9.504, 7.19, 15.517], [3.801, 1.441, 11.192], [0.057, 8.238, 10.306], [1.285, -0.065, 14.777], [10.116, 4.461, 18.336], [5.502, 10.086, 15.542], [0.202, 4.825, 16.01], [2.844, 6.291, 13.855], [4.99, 4.842, 14.926], [8.528, 1.761, 16.065], [3.616, 8.282, 20.741], [3.26, 5.69, 16.583], [6.757, 5.113, 13.463], [0.796, 2.284, 16.195]]}, "run_times": ["melt and quench of 2 cells with the learned potential PET-MAD, 64 runs (162 atoms): 1,986 to 5,332 s each on 4 vCPUs (AMD EPYC, Intel Xeon).", "r²SCAN relaxation, 128 runs (162 atoms): 138 to 1,000 s each on 16 vCPUs (AMD EPYC, Intel Xeon).", "HSE06 single point, 4 runs (162 atoms): 457 to 751 s each on 16 vCPUs (AMD EPYC)."]}